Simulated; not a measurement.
{"formula": "HfZr5N5", "space_group": "C2/m", "property": "surface energy and work function", "of": {"face": "(0 0 1)", "termination": "half a plane of Zr, with ZrN at 1.04 Å beneath it as cut"}, "method": {"name": "r²SCAN on a slab", "program": "dft", "known_error": "In our r²SCAN tests, work functions were 0.2 eV too low on average and up to 0.7 (37 faces of 16 crystals), and five elements' mean surface energies within 21% of measurement; compounds' are untested."}, "notes": ["The surface stress is rough: in our test on one face of a metal, it went from 0.8 to 1.9 N/m with the mesh and the thickness.", "The cut leaves half of one plane on each side, and a face that ends in a whole plane can have very different values.", "The cut breaks 38.2 Zr–Zr (3.16 to 3.30 Å), 17.0 Zr–N (2.28 to 2.30 Å) and 4.2 Hf–Zr (3.23 Å) bonds per nm², for the two new faces together.", "The slab is bare and stoichiometric. A learned potential (PET-OMat) chose its cut and starting positions, from which r²SCAN relaxed it. A reconstruction may have been missed, and no other thickness was tried.", "The values leave out spin–orbit coupling."], "values": {"surface_energy_J_per_m2": 2.25, "work_function_eV": 2.96, "tensile_surface_stress_averaged_over_directions_N_per_m": 1.5, "outer_atoms_move_out_from_slab_middle_A": {"Zr": -0.16}}, "structure": {"cell": {"a": 10.254, "b": 4.591, "c": 6.453, "beta": 108.64}, "sites": [["Hf", "2a", 0, 0, 0], ["Zr", "2c", 0, 0, 0.5], ["Zr", "4i", 0.3255, 0, 0.6671], ["Zr", "4i", 0.3298, 0, 0.1626], ["N", "2b", 0, 0.5, 0], ["N", "4i", 0.1621, 0, 0.3258], ["N", "4i", 0.164, 0, 0.8383]], "relaxed_in": "r²SCAN", "starting_structure": "a calculated one from the Alexandria database", "slab": {"atoms": 44, "thickness_A": 12.2, "surface_cell": {"a": 5.62, "b": 8.59, "gamma": 102.6}}}, "ground_state": {"method": "r²SCAN", "program": "dft", "energy_above_hull_meV_per_atom": 15, "magnetic_order": "none"}, "notes_on_the_results": {"notes": ["Another cut of this face gives 2.3 J/m², as the mean of its two sides."]}, "run_times": {"this_property": ["The learned potential PET-OMat, first guess at the structure, which DFT may not use (11 atoms): 11 s on 4 vCPUs (AMD EPYC).", "The learned potential PET-OMat, screening and relaxations of candidate slabs, 3 runs (at most 112 atoms): from 34 s (1 face) to 3.8 min (15 faces) on 16 vCPUs (AMD EPYC), summing to 5.0 min.", "r²SCAN relaxation in a fixed cell, 4 runs (cell with vacuum): from 40 s (22 atoms, 64 k-points, 7 steps) to 95 s (44 atoms, 35 k-points, 6 steps) on 16 vCPUs (AMD EPYC), summing to 4.0 min.", "r²SCAN single point, 8 runs: from 19 s (11 atoms, 1,584 k-points) to 84 s (22 atoms, 770 k-points) on 16 vCPUs (AMD EPYC), summing to 7.4 min.", "Together these used 4.4 vCPU-hours.", "These runs were for 4 cuts of its faces together."]}}